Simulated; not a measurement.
{"formula": "YFe2Al3", "space_group": "Cmcm", "property": "plasma frequency and Fermi velocity", "method": {"name": "r²SCAN", "program": "The DFT code and BoltzTraP2 26.3.1", "known_error": "In our tests on 28 metals, its plasma frequencies missed the measured ones by 13% in the median and were mostly too high, most of all in the magnets Fe and FeSn, at 1.7 and 2.6 times the measured."}, "notes": ["BoltzTraP2 interpolated the bands from 185 irreducible k-points. The sums over the Fermi surface are at 300 K, without spin–orbit coupling. The plasma frequency is Drude's, unscreened. All electrons are taken to have one mean free path λ, which isn't calculated. Correlations that make electrons heavier are left out.", "These are the figures of the magnetic order that is given, and can change much with that order.", "The remaining notes are on the crystal's structure and ground state.", "r²SCAN puts the magnetic metals Cr, Fe and Co too low in energy beside many of their compounds, so one that has been made can seem unstable, most of all where that element is among its competing phases.", "r²SCAN can give a metal moments that are too large, or that the real one lacks, and can choose the wrong order."], "caution": "The crystal's structure or ground state is in some doubt; see the notes after the results.", "values": {"plasma_frequency_eV": 3.01, "rms_fermi_velocity_1e5_m_per_s": 4.07, "resistivity_times_mean_free_path_1e-16_ohm_m2": 24.7, "lowest_plasma_frequency_eV": 2.82, "highest_plasma_frequency_eV": 3.25, "resistivity_times_mean_free_path_along_best_axis_1e-16_ohm_m2": 22.9, "resistivity_times_mean_free_path_along_worst_axis_1e-16_ohm_m2": 25.7, "spin_polarisation_of_current_percent": 41}, "structure": {"cell": {"a": 9.643, "b": 8.248, "c": 5.047}, "sites": [["Y", "4c", 0, 0.1613, 0.25], ["Fe", "8e", 0.2786, 0, 0], ["Al", "4c", 0, 0.5413, 0.25], ["Al", "8g", 0.1945, 0.7662, 0.25]], "relaxed_in": "r²SCAN", "starting_structure": "a calculated one from the Alexandria database"}, "ground_state": {"method": "r²SCAN", "program": "dft", "energy_above_hull_meV_per_atom": 95, "magnetic_order": "ferromagnetic", "kind_of_order_is_decided_in_this_method": false}, "notes_on_the_results": {"notes": ["The plasma frequency is 3.25 eV along b, 2.95 along a and 2.82 along c, with a root mean square of 3.01.", "The resistivity times λ is 22.9 × 10⁻¹⁶ Ω m² along b, 25.6 along a and 25.7 along c, with a harmonic mean of 24.7.", "The mean plasma frequency is 2.53 eV for the majority spin and 1.63 eV for the minority spin, which add in squares. In these sums the two spins have 0.15 and 0.20 states per eV and atom, with root-mean-square velocities of 5.27 and 2.91 × 10⁵ m/s. With one relaxation time, the current's spin polarisation is 41%, in favour of the majority spin.", "The remaining notes are on the crystal's structure and ground state.", "The magnetic order is undecided, since the lowest states are too close to rank with confidence."]}, "run_times": {"this_property": ["r²SCAN single point with band energies, 3 runs (12 atoms, 448 k-points, spin-polarised): from 15 s (bands at 185 k-points) to 27 s (bands at 320 k-points) on 16 vCPUs (AMD EPYC), summing to 64 s.", "BoltzTraP2, band interpolation and Boltzmann transport, 2 runs (12 atoms, 14 bands): 5 s (75 irreducible k-points) and 5 s (185 irreducible k-points) on 4 vCPUs (AMD EPYC).", "Together these used 18 vCPU-minutes."]}}